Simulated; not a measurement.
{"formula": "Pt6AgSn", "space_group": "P4/mmm", "property": "plasma frequency and Fermi velocity", "method": {"name": "r²SCAN", "program": "The DFT code and BoltzTraP2 26.3.1", "known_error": "In our tests on 28 metals, its plasma frequencies missed the measured ones by 13% in the median and were mostly too high, most of all in the magnets Fe and FeSn, at 1.7 and 2.6 times the measured."}, "notes": ["BoltzTraP2 interpolated the bands from 999 irreducible k-points. The sums over the Fermi surface are at 300 K, without spin–orbit coupling. The plasma frequency is Drude's, unscreened. All electrons are taken to have one mean free path λ, which isn't calculated. Correlations that make electrons heavier are left out."], "values": {"plasma_frequency_eV": 5.13, "rms_fermi_velocity_1e5_m_per_s": 3.9, "resistivity_times_mean_free_path_1e-16_ohm_m2": 8.05, "lowest_plasma_frequency_eV": 5.12, "highest_plasma_frequency_eV": 5.14, "resistivity_times_mean_free_path_along_best_axis_1e-16_ohm_m2": 8.0, "resistivity_times_mean_free_path_along_worst_axis_1e-16_ohm_m2": 8.07}, "structure": {"cell": {"a": 4.017, "c": 7.913}, "sites": [["Pt", "1a", 0, 0, 0], ["Pt", "1b", 0, 0, 0.5], ["Pt", "4i", 0, 0.5, 0.2504], ["Ag", "1c", 0.5, 0.5, 0], ["Sn", "1d", 0.5, 0.5, 0.5]], "relaxed_in": "r²SCAN", "starting_structure": "a calculated one from the Alexandria database"}, "ground_state": {"method": "r²SCAN", "program": "dft", "energy_above_hull_meV_per_atom": 48, "magnetic_order": "none"}, "notes_on_the_results": {"notes": ["The plasma frequency is 5.14 eV in the ab plane and 5.12 along c, with a root mean square of 5.13. On their own k-mesh, these sums have 1.06 states per eV and atom at the Fermi level.", "The resistivity times λ is 8.07 × 10⁻¹⁶ Ω m² in the ab plane and 8.00 along c, with a harmonic mean of 8.05."]}, "run_times": {"this_property": ["r²SCAN single point with band energies, 2 runs (8 atoms, 384 k-points): 15 s (bands at 65 k-points) and 17 s (bands at 160 k-points) on 4 vCPUs (AMD EPYC).", "r²SCAN single point with band energies, 5 runs (8 atoms, 384 k-points): from 10 s (bands at 369 k-points) to 18 s (bands at 320 k-points) on 16 vCPUs (AMD EPYC), summing to 70 s.", "BoltzTraP2, band interpolation and Boltzmann transport, 4 runs (8 atoms, 8 bands): from 6 s (65 irreducible k-points) to 17 s (999 irreducible k-points) on 4 vCPUs (AMD EPYC), summing to 36 s.", "Together these used 23 vCPU-minutes."]}}